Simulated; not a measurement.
{"material": "amorphous SiO₂/largely crystalline HfO₂ with an oxide layer of 50% Hg and 50% Lu", "family": "dipole layers between amorphous silica and largely crystalline hafnia", "design": {"dopant": "Lu", "codopant": "Hg", "share": 50}, "added_cations_1e14_per_cm2": {"Hg": 3.63, "Lu": 3.63}, "method": "Learned potentials made this structure. NEP89 quenched the two films, and PET-MAD relaxed them, and then, with every mass set to 25 u, melted the middle of the stack at 5000 K, held it at 3200 K for 4.5 ps, cooled it to 1400 K in 9 ps and then to 100 K, and relaxed it. r²SCAN at 500 eV (PAW, Γ point, dipole correction) then relaxed it for up to 12 steps, towards 0.12 eV/Å. Atoms tagged 0 stayed where the potentials put them, and those tagged 2 moved as one body. The undoped stacks' and crystalline oxides' values were calculated beforehand in the DFT code, with the same PAW files. A threshold shift is the vacuum step of a blank, which is the same stack with a layer of HfO₂, less this stack's.", "check_against_measurements": "This method missed its check: for six elements, differences between mean shifts were 0.32 V off, where 0.25 was allowed and predicting no change gives 0.44. That supports a large change's direction, and not its size. The other quantities are unchecked. No measured shift was compared for Hg. No measured shift was compared for Lu.", "limits": "There is no silicon channel, gate metal or fixed charge, and the layer was put at the interface by hand. The potentials have no explicit long-range electrostatics. PET-MAD's energies favour large dipoles more than r²SCAN's do, so it probably exaggerates differences between layers. The slab's free faces can set its gap. The melt's height is fixed by an assumed volume for each oxide, which the added thickness mostly repeats.", "note": "This is one small glass. Its step scatters from glass to glass by 0.6 to 1.2 V, depending on the layer, so only the mean of many is a prediction. A state's shares are as the DFT code divides it among the atoms, and another division would give other shares.", "zero_of_the_shifts": "The blank only adds HfO₂ to HfO₂, which should shift nothing, yet its vacuum step lies 0.26 ± 0.05 V from that of the stack with no layer, for an unknown cause. So the zero of these shifts is unsure by about that much, and those from the blank were mostly more negative than the measured ones.", "left_out_of_the_mean_because": "the gap was under 0.2 eV", "r2SCAN": {"vacuum_step_hafnia_less_silica_eV": -1.411, "slab_gap_eV": 0.041, "highest_filled_state_shares": {"O": 0.84, "Si": 0.0, "Hf": 0.02, "Hg": 0.04, "Lu": 0.09}, "lowest_empty_state_shares": {"O": 0.87, "Si": 0.0, "Hf": 0.03, "Hg": 0.05, "Lu": 0.05}, "threshold_shift_V": -0.234, "largest_force_left_eV_per_angstrom": 0.187, "dopants": {"Hg": {"effective_coordination_number": 2.03, "oxygen_bond_angstrom": 2.14, "share_of_its_oxygens_on_Si": 0.38, "share_of_its_oxygens_on_Hf": 0.75}, "Lu": {"effective_coordination_number": 5.86, "oxygen_bond_angstrom": 2.222, "share_of_its_oxygens_on_Si": 0.11, "share_of_its_oxygens_on_Hf": 0.89}}, "Si_O_Si_bridges": 45, "oxygens_on_one_Si": 6, "O_O_bonds": 0}, "structure_from_the_learned_potentials": {"cell_angstrom": [10.5, 10.5, 29.0], "elements": "O Si Si O O Si Si O O Si O O Si O O O O O Si O O O O O O O O O Si O O Si O O O Si Si O O O Si O O O Si O O Si O O Si Si Si O Si O O O O Si O O Si Si Si O Si Si O O O O O O Hf O Hf Hf O O O O Hf Hf O Hf O O O O O O Hf Hf O O Hf Hf O O Hf O O Hf Hf O O O O Hf Hf O O Hf O O Hf O O O O O Hf O O Hf O Hf O Hf O O O O Hf O O O Hf O O O O Hf Hg Hg O Lu Lu Hg O O Hg O O Lu Lu O O O O O", "tags": "011101000001011010001111010101010000000011110111101000111001010111011001112211222121221112221211221122122221111211211122121212111222221211221121111111111111111111", "positions_angstrom": [[0.079, 10.281, 7.759], [6.158, 4.471, 11.791], [0.88, 4.691, 13.35], [0.652, 3.525, 9.848], [1.404, 2.57, 7.555], [7.009, 3.097, 9.295], [5.028, 10.358, 7.124], [2.867, 2.865, 5.445], [10.083, 4.404, 7.779], [9.795, 4.608, 6.168], [2.537, 8.238, 8.528], [8.528, 2.812, 9.965], [1.362, 2.436, 5.934], [0.126, 4.09, 14.634], [4.607, 0.345, 11.137], [9.0, 10.304, 5.6], [9.098, 7.108, 10.879], [5.268, 10.115, 8.703], [1.043, 3.939, 8.355], [8.203, 4.44, 5.816], [8.614, 9.327, 9.509], [5.359, 5.899, 11.828], [0.589, 7.491, 12.392], [0.437, 8.871, 10.197], [4.459, 1.349, 6.82], [0.383, 2.225, 11.885], [0.972, 0.906, 5.544], [6.682, 9.386, 10.999], [0.024, 10.211, 6.122], [3.09, 6.969, 12.112], [4.045, 9.175, 6.591], [4.653, 1.972, 10.908], [6.815, 3.069, 7.6], [0.403, 8.743, 5.601], [2.076, 5.134, 7.96], [9.358, 0.05, 8.812], [3.682, 5.298, 8.182], [0.218, 3.483, 5.407], [10.279, 6.094, 5.718], [7.656, 1.917, 5.481], [4.219, 6.67, 10.985], [10.316, 5.067, 12.161], [7.128, 4.546, 13.072], [2.545, 1.648, 13.466], [0.621, 7.326, 6.341], [3.872, 5.614, 9.77], [3.04, 2.294, 10.861], [5.281, 9.606, 10.254], [9.094, 9.409, 12.276], [2.228, 7.192, 6.13], [10.494, 6.421, 11.318], [4.264, 2.882, 6.291], [7.805, 0.562, 6.345], [8.265, 0.832, 7.89], [10.084, 2.438, 10.443], [5.739, 2.119, 9.675], [6.685, 4.424, 10.212], [6.435, 10.212, 6.341], [4.238, 3.925, 7.549], [1.998, 7.416, 13.21], [4.31, 6.599, 7.429], [1.065, 6.403, 10.095], [3.308, 7.849, 7.139], [2.037, 2.424, 12.174], [1.111, 7.792, 9.194], [10.118, 0.936, 9.9], [7.058, 3.302, 6.029], [9.365, 8.737, 10.83], [4.543, 8.143, 10.377], [5.545, 3.432, 5.412], [0.199, 7.421, 7.925], [5.254, 3.074, 11.973], [7.062, 7.282, 19.092], [4.54, 0.261, 19.897], [4.254, 3.737, 22.067], [0.372, 3.74, 23.542], [1.007, 5.635, 16.214], [5.912, 5.498, 19.347], [5.669, 5.492, 21.584], [3.14, 5.487, 21.779], [2.814, 0.236, 23.59], [7.002, 3.683, 19.538], [6.918, 1.986, 23.168], [0.503, 5.54, 19.489], [8.391, 5.487, 21.78], [6.918, 8.985, 23.168], [5.22, 3.703, 15.22], [2.006, 7.35, 16.392], [9.971, 0.239, 19.822], [8.063, 7.235, 23.591], [5.623, 3.74, 23.54], [5.667, 1.99, 21.582], [6.857, 4.706, 15.09], [1.669, 8.984, 23.169], [1.642, 3.848, 19.823], [2.131, 1.649, 18.63], [1.668, 5.486, 23.17], [4.255, 7.237, 22.069], [4.613, 2.001, 17.782], [4.498, 5.513, 18.009], [1.668, 1.986, 23.168], [0.373, 0.24, 23.541], [7.171, 0.093, 19.561], [9.506, 3.737, 22.068], [9.505, 7.238, 22.068], [0.372, 7.241, 23.544], [0.418, 1.99, 21.584], [1.71, 7.243, 19.73], [9.986, 0.166, 15.963], [8.662, 0.215, 18.051], [8.373, 3.616, 17.986], [3.141, 8.986, 21.78], [1.889, 9.415, 18.194], [3.457, 0.282, 18.024], [8.064, 0.235, 23.59], [4.56, 3.661, 19.971], [8.243, 7.105, 17.246], [9.625, 3.833, 19.851], [2.813, 7.234, 23.592], [3.14, 1.988, 21.778], [9.838, 2.068, 17.91], [8.39, 8.987, 21.779], [5.949, 8.935, 19.37], [2.814, 3.736, 23.593], [4.608, 9.018, 17.854], [9.504, 0.238, 22.066], [4.636, 7.292, 19.981], [0.508, 2.202, 19.527], [7.342, 1.832, 17.822], [4.254, 0.237, 22.067], [5.622, 0.241, 23.54], [0.42, 5.491, 21.585], [8.391, 1.988, 21.778], [5.622, 7.24, 23.543], [0.414, 8.773, 19.484], [0.419, 8.99, 21.584], [9.708, 7.155, 20.005], [2.251, 3.813, 16.17], [6.919, 5.486, 23.169], [5.669, 8.99, 21.585], [2.152, 8.715, 14.063], [1.88, 5.474, 18.002], [8.064, 3.736, 23.592], [5.917, 1.947, 19.376], [6.344, 9.523, 13.005], [6.323, 9.346, 15.514], [7.292, 9.179, 17.341], [3.216, 7.271, 18.216], [3.504, 2.443, 15.218], [9.361, 8.334, 14.035], [9.622, 8.804, 17.973], [9.869, 5.512, 17.627], [10.237, 2.088, 15.279], [7.236, 5.302, 17.67], [1.604, 6.013, 14.08], [1.383, 9.4, 15.949], [3.183, 3.74, 18.286], [7.162, 6.717, 15.579], [8.246, 3.616, 15.921], [2.133, 4.0, 12.635], [2.958, 0.439, 16.089], [9.839, 7.264, 15.697]]}, "structure_after_r2SCAN": {"cell_angstrom": [10.5, 10.5, 29.0], "elements": "O Si Si O O Si Si O O Si O O Si O O O O O Si O O O O O O O O O Si O O Si O O O Si Si O O O Si O O O Si O O Si O O Si Si Si O Si O O O O Si O O Si Si Si O Si Si O O O O O O Hf O Hf Hf O O O O Hf Hf O Hf O O O O O O Hf Hf O O Hf Hf O O Hf O O Hf Hf O O O O Hf Hf O O Hf O O Hf O O O O O Hf O O Hf O Hf O Hf O O O O Hf O O O Hf O O O O Hf Hg Hg O Lu Lu Hg O O Hg O O Lu Lu O O O O O", "tags": "011101000001011010001111010101010000000011110111101000111001010111011001112211222121221112221211221122122221111211211122121212111222221211221121111111111111111111", "positions_angstrom": [[0.079, 10.281, 7.759], [6.194, 4.414, 11.724], [1.041, 4.589, 13.187], [0.666, 3.513, 9.846], [1.404, 2.57, 7.555], [7.051, 3.066, 9.264], [5.028, 10.358, 7.124], [2.867, 2.865, 5.445], [10.083, 4.404, 7.779], [9.795, 4.608, 6.168], [2.537, 8.238, 8.528], [8.557, 2.819, 9.97], [1.362, 2.436, 5.934], [0.52, 3.855, 14.522], [4.659, 0.297, 11.149], [9.0, 10.304, 5.6], [9.127, 7.134, 10.963], [5.268, 10.115, 8.703], [1.043, 3.939, 8.355], [8.203, 4.44, 5.816], [8.637, 9.289, 9.468], [5.434, 5.86, 11.82], [0.685, 7.461, 12.426], [0.469, 8.858, 10.199], [4.459, 1.349, 6.82], [0.447, 2.196, 11.854], [0.972, 0.906, 5.544], [6.745, 9.382, 11.001], [0.024, 10.211, 6.122], [3.176, 6.961, 12.035], [4.045, 9.175, 6.591], [4.714, 1.906, 10.845], [6.815, 3.069, 7.6], [0.403, 8.743, 5.601], [2.076, 5.134, 7.96], [9.358, 0.05, 8.812], [3.682, 5.298, 8.182], [0.218, 3.483, 5.407], [10.279, 6.094, 5.718], [7.656, 1.917, 5.481], [4.314, 6.633, 10.94], [10.355, 5.055, 12.178], [7.252, 4.444, 12.944], [2.685, 1.618, 13.254], [0.621, 7.326, 6.341], [3.914, 5.572, 9.765], [3.106, 2.218, 10.661], [5.337, 9.582, 10.244], [9.166, 9.53, 12.192], [2.228, 7.192, 6.13], [10.528, 6.429, 11.348], [4.264, 2.882, 6.291], [7.805, 0.562, 6.345], [8.265, 0.832, 7.89], [10.101, 2.423, 10.43], [5.844, 2.035, 9.67], [6.674, 4.396, 10.145], [6.435, 10.212, 6.341], [4.238, 3.925, 7.549], [2.119, 7.321, 13.17], [4.31, 6.599, 7.429], [1.061, 6.39, 10.098], [3.308, 7.849, 7.139], [2.122, 2.386, 11.974], [1.121, 7.773, 9.187], [10.111, 0.913, 9.919], [7.058, 3.302, 6.029], [9.402, 8.754, 10.798], [4.658, 8.091, 10.322], [5.545, 3.432, 5.412], [0.199, 7.421, 7.925], [5.256, 3.037, 11.929], [7.664, 7.098, 19.05], [5.146, -0.02, 19.647], [4.869, 3.51, 21.858], [0.987, 3.513, 23.333], [1.598, 5.174, 16.041], [6.523, 5.313, 19.179], [6.285, 5.265, 21.376], [3.755, 5.26, 21.57], [3.429, 0.009, 23.381], [7.592, 3.495, 19.299], [7.533, 1.759, 22.959], [1.1, 5.295, 19.287], [9.006, 5.26, 21.571], [7.534, 8.759, 22.959], [5.549, 3.477, 15.105], [2.458, 7.023, 16.248], [10.584, 0.028, 19.591], [8.678, 7.008, 23.383], [6.238, 3.513, 23.331], [6.282, 1.763, 21.373], [7.139, 4.526, 14.952], [2.284, 8.758, 22.96], [2.278, 3.609, 19.584], [2.728, 1.376, 18.458], [2.284, 5.259, 22.961], [4.87, 7.01, 21.86], [5.226, 1.724, 17.587], [5.154, 5.282, 17.777], [2.284, 1.759, 22.959], [0.988, 0.013, 23.332], [7.776, -0.094, 19.409], [10.121, 3.51, 21.859], [10.12, 7.012, 21.859], [0.987, 7.014, 23.335], [1.033, 1.764, 21.375], [2.318, 6.977, 19.542], [10.291, -0.008, 15.817], [9.24, 0.014, 17.843], [8.956, 3.422, 17.744], [3.756, 8.759, 21.571], [2.536, 9.119, 18.043], [4.026, 0.053, 17.774], [8.679, 0.009, 23.381], [5.185, 3.431, 19.753], [8.807, 7.064, 17.091], [10.239, 3.62, 19.64], [3.428, 7.007, 23.383], [3.755, 1.762, 21.57], [10.444, 1.911, 17.669], [9.006, 8.761, 21.571], [6.57, 8.768, 19.194], [3.43, 3.509, 23.384], [5.233, 8.755, 17.555], [10.119, 0.011, 21.858], [5.213, 7.086, 19.742], [1.09, 1.966, 19.312], [7.947, 1.614, 17.635], [4.869, 0.011, 21.858], [6.237, 0.014, 23.332], [1.035, 5.264, 21.376], [9.006, 1.761, 21.569], [6.237, 7.013, 23.334], [1.054, 8.539, 19.33], [1.034, 8.763, 21.375], [10.317, 6.93, 19.737], [2.744, 3.456, 16.01], [7.534, 5.259, 22.96], [6.284, 8.763, 21.376], [2.345, 8.557, 14.1], [2.536, 5.205, 17.808], [8.68, 3.509, 23.383], [6.533, 1.701, 19.182], [6.499, 9.163, 13.018], [6.185, 8.788, 15.525], [7.897, 8.957, 17.23], [3.818, 7.024, 18.02], [3.893, 2.091, 14.918], [9.488, 8.535, 13.943], [10.354, 8.64, 17.734], [10.517, 5.19, 17.357], [10.61, 1.86, 15.061], [7.926, 5.216, 17.558], [1.798, 5.864, 13.969], [1.548, 9.041, 16.001], [3.846, 3.468, 18.073], [7.45, 6.527, 15.583], [8.577, 3.462, 15.714], [2.244, 3.981, 12.337], [3.386, 0.191, 15.891], [10.155, 7.443, 15.515]]}, "run_times": ["melt and quench of 2 cells with the learned potential PET-MAD, 64 runs (162 atoms): 2,402 to 5,779 s each on 4 vCPUs (AMD EPYC, Intel Xeon).", "r²SCAN relaxation, 122 runs (162 atoms): 155 to 1,559 s each on 16 vCPUs (AMD EPYC, Intel Xeon).", "HSE06 single point, 3 runs (162 atoms): 502 to 911 s each on 16 vCPUs (AMD EPYC, Intel Xeon)."]}